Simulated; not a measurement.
{"formula": "Ag2HgSnTeS3", "space_group": "Cm", "property": "second-order optical susceptibility", "method": {"name": "r²SCAN perturbation theory to third order, for the electrons at low frequency with the ions held, on the structure from r²SCAN+rVV10", "program": "The DFT code, with our own scripts for the figures over directions", "known_error": "The error of these figures isn't known, since our tests against measurement counted no such run."}, "notes": ["The response has local fields but no excitons, and keeps r²SCAN's own gap, which is about 0.1 eV on its k-mesh, though a mesh can miss the band edges.", "Where a cation has a lone pair, as Pb, Bi and Sn can, r²SCAN can greatly overstate the polar distortion, as it did in PbTiO₃ and Sn₂P₂S₆.", "The values leave out spin–orbit coupling.", "The remaining notes are on the crystal's structure and ground state.", "The ground state's two gaps alone don't show whether spin–orbit coupling has inverted the bands.", "r²SCAN+rVV10 puts Cu's and Ag's filled d levels too high, so such a compound's gap is typically 0.6 to 1.1 eV too narrow, and can close."], "caution": "Some of these results are doubtful; see the notes after them.", "values": {"powder_d_pm_per_V": null, "largest_d_with_pump_and_harmonic_polarised_alike_pm_per_V": null}, "structure": {"cell": {"a": 8.44, "b": 8.132, "c": 7.344, "beta": 124.21}, "sites": [["Ag", "4b", 0, 0.204, 0], ["Hg", "2a", 0.4547, 0, 0.4688], ["Sn", "2a", 0.9543, 0, 0.4653], ["Te", "2a", 0.3462, 0, 0.7582], ["S", "2a", 0.8293, 0, 0.6902], ["S", "4b", 0.3541, 0.2622, 0.2224]], "relaxed_in": "r²SCAN+rVV10", "starting_structure": "a calculated one from the Open Quantum Materials Database"}, "ground_state": {"method": "r²SCAN+rVV10", "program": "dft", "energy_above_hull_meV_per_atom": 49, "magnetic_order": "none"}, "notes_on_the_results": {"notes": ["This run failed a check, so its figures are only in these notes, as calculated, and aren't given as values. In r²SCAN+rVV10 the gap is only 0.11 eV, under our limit of 0.3 eV, below which a response of third order may be far off. In r²SCAN+rVV10 the least direct gap is only 0.11 eV, under our limit of 0.7 eV, below which a response of third order depends strongly on the gap, and may not be converged.", "d = χ⁽²⁾/2 in pm/V, with x along a, y along b and z normal to both: d₃₂ = +758, d₁₂ = −333, d₃₃ = +236, d₃₁ = +180, d₁₁ = +63.2, d₁₃ = +15.9, and symmetry gives the rest.", "Kurtz and Perry's root mean square over orientations, as for a powder, is 594 pm/V. With the pump and its harmonic polarised alike, d reaches 1006 pm/V, at θ = 56° from z and φ = 107° from x.", "The electrons' refractive index at low frequency is 3.092 for light polarised at θ = 24° from z and φ = 180° from x; 3.112 at θ = 66° from z and φ = 0° from x; 3.288 along b (x lies along a, and z is normal to a and b). Miller's ratio, the powder's d over the cube of the mean susceptibility of 9.02, is 0.810 pm/V. The run bounds its own numerical error at 5.34 pm/V in an entry of d."]}, "run_times": {"this_property": ["r²SCAN DFPT Raman tensors and χ⁽²⁾ with their ground state (8 atoms, 48 k-points, 448-point k-mesh for the density and further k-points of its own for the field's response): 22 min on 16 vCPUs (AMD EPYC)."]}}